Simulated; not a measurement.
{"formula": "LaGa", "space_group": "Cmcm", "property": "relaxed structure and formation energy", "method": {"name": "r²SCAN", "program": "dft", "known_error": "On alloys and other crystals with few anions or none in our tests, it missed measured formation enthalpies by 0.05 eV per atom and volumes by 1.5% on average."}, "notes": ["A learned potential took the relaxation's first steps, and DFT finished it. No distortion of lower symmetry was looked for, except any that an order of spins or orbitals brings, so the crystal may be unstable against one.", "The hull is built from a list of measured and predicted phases of these elements, in the same method. Most of those were relaxed by a learned potential and then loosely by DFT, which in a few left the potential's cell as it was.", "The states at the Fermi level are averaged over about 0.1 eV.", "The formation energy is relative to double hcp La and α-Ga.", "The relaxed crystal is itself among the listed phases, one from the Materials Project."], "caution": "Some of these results are doubtful; see the notes after them.", "values": {"formation_energy_eV_per_atom": -0.69, "energy_above_hull_meV_per_atom": 0, "cohesive_energy_eV_per_atom": 4.08, "band_gap_eV": 0.0, "states_at_fermi_level_per_eV_per_atom": 0.65, "unenhanced_sommerfeld_coefficient_mJ_per_K2_per_mol_of_atoms": 1.53, "density_g_per_cm3": 6.18, "volume_Å3_per_atom": 28.04, "magnetic_order": "ferromagnetic", "kind_of_order_is_decided_in_this_method": false, "net_moment_μB_per_formula_unit": 0.09, "dimensions_of_bonding": 3, "is_polar": false, "nearest_neighbours_Å": {"Ga–Ga": 2.63, "La–Ga": 3.24}, "neighbours": {"La": "7 Ga (4 at 3.24, 2 at 3.30 and 1 at 3.37 Å) and 6 La (2 at 3.83 and 4 at 4.04 Å)", "Ga": "2 Ga at 2.63 Å (108° apart) and 7 La (4 at 3.24, 2 at 3.30 and 1 at 3.37 Å)"}, "lowest_mixture_of_other_formulas": [{"formula": "La3Ga4", "space_group": "Immm", "share_of_atoms": 0.583, "formation_energy_eV_per_atom": -0.745, "structure_is_from": "Alexandria"}, {"formula": "La3Ga2", "space_group": "C2/c", "share_of_atoms": 0.417, "formation_energy_eV_per_atom": -0.583, "structure_is_by_analogy": true}], "energy_above_that_mixture_meV_per_atom": -13}, "structure": {"cell": {"a": 4.599, "b": 11.482, "c": 4.249}, "sites": [["La", "4c", 0, 0.1389, 0.25], ["Ga", "4c", 0, 0.4328, 0.25]], "relaxed_in": "r²SCAN", "before_relaxation": {"source": "a calculated one from the Materials Project", "space_group": "Cmcm", "cell": {"a": 4.59, "b": 11.444, "c": 4.257}, "sites": [["La", "4c", 0, 0.1395, 0.25], ["Ga", "4c", 0, 0.4328, 0.25]]}}, "notes_on_the_results": {"notes": ["Its moments are too faint for the states to be ranked, so the kind of order isn't decided.", "Learned potentials relaxed some other structures of this formula and put them higher, and DFT didn't calculate them, so one may still be lower. Of those with another symmetry than this one, the nearest is in space group Pm-3m, and is estimated to lie about 80 meV per atom higher.", "DFT often gives a metal weak moments that the real one lacks, so this one's may not be real."]}, "run_times": {"relaxation_and_ground_state": ["r²SCAN single point, 8 runs: from 3 s (4 atoms, 400 k-points, light settings) to 78 s (8 atoms, 200 k-points, spin-polarised, light settings) on 4 vCPUs, summing to 4.3 min.", "r²SCAN single point, 2 runs (8 atoms, spin-polarised, light settings): 19 s (240 k-points) and 24 s (200 k-points) on 16 vCPUs (AMD EPYC).", "r²SCAN relaxation, 2 runs (4 atoms, spin-polarised): 29 s (420 k-points, 6 steps) and 56 s (1,760 k-points, 5 steps) on 16 vCPUs (AMD EPYC).", "r²SCAN single point with band energies (4 atoms, 1,760 k-points, bands at 304 k-points, spin-polarised): 46 s on 16 vCPUs (AMD EPYC).", "Together these used 64 vCPU-minutes."]}}